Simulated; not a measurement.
{"formula": "Cu3POSe3", "space_group": "Cm", "property": "point defect", "of": {"defect": "N on O's site"}, "method": {"name": "r²SCAN supercell at one k-point, searched from several starting structures in PBEsol, corrected for its size, and set against HSE06's band edges", "program": "VASP 6.6.1, with our DFT code for the band edges and the permittivity, and pydefect 0.10.1 for the correction", "known_error": "Twenty-four acceptors' levels were 0.26 eV from measured ones on average, and mostly too deep; formation energies were 0.5 eV off for Schottky and Frenkel pairs, nearly all in halides, and a like calculation of neutral oxygen vacancies was 0.8 eV off."}, "notes": ["Charges from +1 to −1 were calculated, in a supercell of 48 atoms whose images lie 9.9 Å apart. There, at one mean-value k-point, away from Γ, VASP relaxed nine defect structures with PBEsol, and then, with r²SCAN, the best at each charge that the defect held. A relaxation stops, often at its first step in the second functional, once it is predicted to gain under 4 meV more in the first or 8 meV in the second, and that gain is counted. One that runs out of steps may have up to 50 meV left. The size correction (after Kumagai and Oba) uses a static permittivity of 9.6 to 15.2 by axis.", "Only the nearest neighbours are listed, so longer bonds may be left out.", "The remaining notes are on the crystal's structure and ground state.", "r²SCAN binds monovalent Cu in oxides too weakly against divalent Cu and the metal, by about 0.1 eV for each Cu atom in our test against measurement. So it makes Cu₂O unstable against CuO and Cu, though the real one is stable.", "r²SCAN puts Cu's and Ag's filled d levels too high, so such a compound's gap is typically 0.6 to 1.1 eV too narrow, and can close."], "caution": "Some of these results are doubtful; see the notes after them.", "values": {"host_band_gap_eV": 1.27, "stable_charges": [0, -1], "transition_levels": [{"charges": "0/-1", "above_valence_band_eV": 0.06, "below_conduction_band_eV": 1.21, "kind": "shallow acceptor"}], "formation_energy_with_fermi_level_at_valence_band_top_eV": {"0": 1.39, "-1": 1.45}, "formation_energy_with_fermi_level_in_mid_gap_eV": 0.81, "growth_for_these_energies": {"favours_the_defect": "most", "chemical_potentials_from_elements_at_0_K_eV": {"N": -1.03, "O": -2.9}, "in_equilibrium_with": ["the phases into which the crystal would decompose, in its place", "N₂ gas at 1000 K and 1 bar", "solid CuP₂ from the Materials Project", "solid CuSe from our own calculations", "solid P₂O₅ from the Materials Project", "solid Cu₃PSe₄ from the Materials Project"]}}, "structure": {"cell": {"a": 8.215, "b": 7.454, "c": 6.353, "beta": 129.07}, "sites": [["Cu", "2a", 0, 0, 0], ["Cu", "4b", 0.1694, 0.282, 0.5932], ["P", "2a", 0.6441, 0, 0.1264], ["O", "2a", 0.5835, 0, 0.31], ["Se", "2a", 0.9981, 0, 0.364], ["Se", "4b", 0.0346, 0.264, 0.8372]], "relaxed_in": "r²SCAN", "starting_structure": "a calculated one from the Open Quantum Materials Database"}, "ground_state": {"method": "r²SCAN", "program": "our DFT code", "energy_above_hull_meV_per_atom": 122, "magnetic_order": "none"}, "notes_on_the_results": {"notes": ["Aligned by the mean electrostatic potential, HSE06's valence-band top lies 0.58 eV below r²SCAN's, and its conduction-band bottom 0.20 eV above r²SCAN's, whose gap is 0.49 eV with the supercell's settings. Unless it is said below, a deep level stays put while those edges move, so its depth changes by that edge's shift.", "The level (0/−1) is shallow: no deeper state of its hole was found by a search that began in PBEsol, and a hydrogen-like model with a calculated band mass of 0.61 free-electron masses binds it by roughly 0.06 eV.", "At a charge of −1, it has 1 P at 1.55 Å and 2 Cu at 1.95 Å, where O had 1 P at 1.53 Å.", "These energies put the crystal 122 meV per atom above its competing phases of other formulas, so it is taken as level with them, which narrows the chemical potentials' range or fixes them.", "With the Fermi level at the valence-band top, the formation energy is 2.09 eV at a charge of +1. By these runs that charge is never stable, and in a larger cell the defect may not keep it.", "N₂ and O₂ are taken as no richer than at 1000 K and 1 bar, and all else is at 0 K. No growth is in equilibrium with so unstable a crystal. Its own atoms' chemical potentials are on average 0.12 eV higher than those that are used, and one element's may be many times that, which would shift the formation energies, but not the levels."]}, "run_times": {"this_property": ["Our DFT code, r²SCAN single point (8 atoms, 60 k-points): 7 s on 4 vCPUs (Intel Xeon 6975P-C).", "Our DFT code, HSE06 single point with band energies (8 atoms, 5×5×5 k-mesh, bands at 2 k-points): 2.2 min on 16 vCPUs (AMD EPYC).", "Our DFT code, r²SCAN single point with band energies (8 atoms, 128 k-points, bands at 4 k-points): 18 s on 4 vCPUs (Intel Xeon 6975P-C).", "Our DFT code, r²SCAN DFPT Γ-point phonons, permittivity and Born charges with their ground state (8 atoms, 252 k-points, further k-points of its own for the field's response): 2.5 min on 16 vCPUs (AMD EPYC).", "pydefect, finite-size charge corrections, 8 runs: 2 to 3 s each on 4 vCPUs (AMD EPYC), summing to 22 s.", "Its runs, timed or not, include those on the perfect crystal, and any on an element, but not those behind its hull of competing phases."]}}